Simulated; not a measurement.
{"formula": "SrCaHgAs2", "space_group": "Cmc2_1", "property": "refractive index and optical absorption", "method": {"name": "r²SCAN+rVV10 by independent particles, moved to HSE06's gap, without excitons, local fields, phonons or spin–orbit coupling", "program": "dft", "known_error": "In our tests on 54 crystals with direct gaps over 1.2 eV, it missed the refractive index measured below the gap by 3% on average, while Abbe numbers were about a quarter too high, and absorption near the edge was often only half the measured."}, "notes": ["If p, d or f levels of Hg form a band edge, spin–orbit coupling mixes them, which can shrink the spread between polarisations.", "The remaining notes are on the crystal's structure and ground state.", "Without spin–orbit coupling, a narrow gap in r²SCAN+rVV10 of a compound of Sb, Te, Hg or Tl can be too wide as well as too narrow."], "caution": "Some of these results are doubtful; see the notes after them.", "values": {"refractive_index_at_long_wavelengths": 3.3, "electronic_permittivity": 10.9, "refractive_index_at_589_nm": 3.86, "refractive_index_at_589_nm_by_polarisation": {"along a": 3.92, "along b": 3.88, "along c": 3.79}, "birefringence_at_long_wavelengths": 0.063, "birefringence_at_589_nm": 0.131, "abbe_number": null, "onset_of_direct_absorption_at_1_per_μm_eV": 0.98, "onset_above_band_gap_eV": 0.2, "onset_of_direct_absorption_at_10_per_μm_eV": 1.92, "direct_absorption_at_589_nm_per_μm": 13, "efficiency_of_an_ideal_solar_cell_0.5_μm_thick_by_direct_absorption_percent": 22.1}, "structure": {"cell": {"a": 4.364, "b": 17.185, "c": 6.976}, "sites": [["Sr", "4a", 0, 0.1973, 0], ["Ca", "4a", 0, 0.0257, 0.3217], ["Hg", "4a", 0, 0.3992, 0.1549], ["As", "4a", 0, 0.1745, 0.5261], ["As", "4a", 0, 0.4394, 0.5364]], "relaxed_in": "r²SCAN+rVV10", "starting_structure": "a calculated one from the Open Quantum Materials Database"}, "ground_state": {"method": "r²SCAN+rVV10", "program": "dft", "energy_above_hull_meV_per_atom": 0, "magnetic_order": "none"}, "notes_on_the_results": {"notes": ["Every transition is moved up by 0.27 eV, which makes the least direct gap 0.78 eV, as in HSE06. That is also its band gap.", "The transition across r²SCAN+rVV10's least direct gap, at Γ, is allowed: its Kane energy 2|p|²/m is 1.43 eV, as a mean over polarisations (4.3 along a, 0.00 along b and 0.00 along c). Another strong transition lies only 0.15 eV higher, and isn't counted.", "Some polarisation reaches 1 per μm at 0.84 eV, and at 1.24 eV all of them do, a spread of 0.40 eV. By axis, it is first reached at 0.84 eV along a, 1.24 eV along b and 0.96 eV along c.", "Up to 8 eV, the mean ε₂, smoothed by 0.1 eV, has a peak of 17 at 3.0 eV.", "Light of 589 nm lies above the direct gap, so the index there is the real part of a complex one, which we haven't tested and which can change fast with the wavelength. The mean index rises by 0.3084 from 656 to 486 nm, for an Abbe number of 9.3, which doesn't count, since the crystal absorbs at or near those wavelengths.", "Sunlight (AM1.5G) offers 55.6 mA/cm² above the band gap of 0.78 eV, of which a film 500 nm thick on a mirror, with no reflection at its front, absorbs 48.3. With only the radiative loss of a perfect absorber with that gap, a film's efficiency would be 22.1%.", "Spin–orbit coupling, which is left out, narrows the least direct gap by 0.05 eV, and may move the onsets by as much.", "The onsets share the error of HSE06's gap. In our tests on 27 semiconductors to which it gave under 1 eV, HSE06 missed the measured gap by 0.2 eV on average."]}, "run_times": {"this_property": ["HSE06 single point with band energies (10 atoms, 72 k-points, bands at 1 k-point): 42 s on 16 vCPUs (Intel Xeon).", "r²SCAN+rVV10 single point with independent-particle optics (10 atoms, 120 k-points, 138 bands, k·p interpolation between the k-points): 69 s on 4 vCPUs (AMD EPYC).", "r²SCAN+rVV10 single point with independent-particle optics (10 atoms, 120 k-points, 1 k-point for the optics, 36 empty bands): 37 s on 4 vCPUs (AMD EPYC).", "Together these used 18 vCPU-minutes."]}}